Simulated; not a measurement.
{"series": "A film of a polar (Pca2₁) fluorite-type crystal (001), 8 cation planes thick, at the polar bulk's lattice, between Hf-ended HfN(111) electrodes", "what_changes": "the film", "about": "These values are gathered from the members' own records, and the series may have further members that aren't given here. A pair of members is compared in the methods that have both. The methods disagree on it if two put it in opposite orders, each by more than any stated margin, and it's otherwise too close to tell if one is within that margin. Signs are counted likewise. A percentage is null where the mean size is within the margin. Agreement between methods doesn't show that they're right.", "quantities": [{"quantity": "the electron barrier at the top electrode, with the polarisation pointing towards it, with HSE06's band edges, in eV", "methods_and_checks": ["Each is a shorted, periodic stack at 0 K, relaxed in r²SCAN+rVV10 in VASP from one domain, with interfaces that the learned potential PET-MAD proposed. The other methods are single points on that structure. The electrodes are strained onto the film, by amounts and in cells that can differ between members. An alloy is one ordered arrangement. A stack with an electrode of pure Fe, Co or Ni has collinear spin, and any other has no spin, even if it's magnetic. A barrier is the distance from the Fermi level to the film's band edge, extrapolated to its outermost cations along the straight line of the electrostatic potential at its middle's atoms, whose slope is the field. In a polar (001) fluorite that line is fitted with a tail from each face, which falls to 31% a plane, so its field is the one that the middle would have without the faces' distortions. The values with HSE06's edges are r²SCAN+rVV10's, moved by HSE06's shift of the edge in the film's bulk, so for one bulk their changes are r²SCAN+rVV10's own. These ideal interfaces miss our marks against measured ones, which are rough, oxidised and full of defects. Our 52 barriers with HSE06's edges are a mean of 0.6 eV (28%) off, counting three that we couldn't calculate as wholly wrong, and their changes between electrodes 0.47 eV (94%), with 71% of signs right. In GaN the Fermi level always came out too near the valence band, by up to 1.2 eV. In our own tests, HSE06 in the whole stack differed from its edges alone by a mean of 0.15 eV, and by up to 0.7 (25%). An electrode twice as thick moved two stacks' barriers by up to 0.07 eV (3%), and Quantum ESPRESSO matched VASP's PBEsol barriers to a mean of 0.01 eV (under 1%). Faces of nearly the same energy can have very different barriers, and the search can miss a lower one. Between HfO₂, Hf₀.₅Zr₀.₅O₂ and ZrO₂ on one electrode, beyond the usual shift between those films, 30% of the barriers differed by over 0.25 eV (14% of their mean), and the worst by 2.5 eV, which can reverse the change on switching. So such a difference may come from the face that was found, and not from the film or electrode."], "members": [{"member": "HfO₂", "note": "Its cell has 79 Å², with an electrode strained by up to 6%.", "HSE06's edges on r²SCAN+rVV10's line-up": 2.27}, {"member": "Hf₀.₅Zr₀.₅O₂", "note": "Its cell has 79 Å², with an electrode strained by up to 5%. The film is reconstructed at the face that the polarisation points towards, which can move a barrier by several tenths of an eV.", "HSE06's edges on r²SCAN+rVV10's line-up": 0.83}, {"member": "ZrO₂", "note": "Its cell has 80 Å², with an electrode strained by up to 5%. The film is reconstructed at both faces, which can move a barrier by several tenths of an eV. It has doubts on carriers that may spill into the film in r²SCAN+rVV10 and a barrier that electrons in the film probably pin.", "HSE06's edges on r²SCAN+rVV10's line-up": 0.57}]}, {"quantity": "the electron barrier at the top electrode, with the polarisation pointing towards it, in eV", "methods_and_checks": ["Each is a shorted, periodic stack at 0 K, relaxed in r²SCAN+rVV10 in VASP from one domain, with interfaces that the learned potential PET-MAD proposed. The other methods are single points on that structure. The electrodes are strained onto the film, by amounts and in cells that can differ between members. An alloy is one ordered arrangement. A stack with an electrode of pure Fe, Co or Ni has collinear spin, and any other has no spin, even if it's magnetic. A barrier is the distance from the Fermi level to the film's band edge, extrapolated to its outermost cations along the straight line of the electrostatic potential at its middle's atoms, whose slope is the field. In a polar (001) fluorite that line is fitted with a tail from each face, which falls to 31% a plane, so its field is the one that the middle would have without the faces' distortions. These ideal interfaces miss our marks against measured ones, which are rough, oxidised and full of defects. Our 52 barriers with HSE06's edges are a mean of 0.6 eV (28%) off, counting three that we couldn't calculate as wholly wrong, and their changes between electrodes 0.47 eV (94%), with 71% of signs right. In GaN the Fermi level always came out too near the valence band, by up to 1.2 eV. In our own tests, HSE06 in the whole stack differed from its edges alone by a mean of 0.15 eV, and by up to 0.7 (25%). An electrode twice as thick moved two stacks' barriers by up to 0.07 eV (3%), and Quantum ESPRESSO matched VASP's PBEsol barriers to a mean of 0.01 eV (under 1%). Faces of nearly the same energy can have very different barriers, and the search can miss a lower one. Between HfO₂, Hf₀.₅Zr₀.₅O₂ and ZrO₂ on one electrode, beyond the usual shift between those films, 30% of the barriers differed by over 0.25 eV (14% of their mean), and the worst by 2.5 eV, which can reverse the change on switching. So such a difference may come from the face that was found, and not from the film or electrode."], "members": [{"member": "HfO₂", "note": "Its cell has 79 Å², with an electrode strained by up to 6%.", "r²SCAN+rVV10": 1.84, "PBEsol": 1.63, "LDA": 1.57, "RPBE": 1.74, "TASK": 2.24}, {"member": "Hf₀.₅Zr₀.₅O₂", "note": "Its cell has 79 Å², with an electrode strained by up to 5%. The film is reconstructed at the face that the polarisation points towards, which can move a barrier by several tenths of an eV.", "r²SCAN+rVV10": 0.41, "PBEsol": 0.32, "LDA": 0.31, "RPBE": 0.34, "TASK": 0.53}, {"member": "ZrO₂", "note": "Its cell has 80 Å², with an electrode strained by up to 5%. The film is reconstructed at both faces, which can move a barrier by several tenths of an eV. It has doubts on carriers that may spill into the film in r²SCAN+rVV10 and a barrier that electrons in the film probably pin.", "r²SCAN+rVV10": 0.16, "PBEsol": 0.16, "LDA": 0.17, "RPBE": 0.13, "TASK": 0.04}], "agreement": {"margin": 0.05, "all methods": {"on_each_member's_sign": {"agree": 2, "disagree": 0, "too_close_to_tell": 1}, "on_each_pair's_order": {"agree": 3, "disagree": 0}}, "PBEsol against r²SCAN+rVV10": {"on_each_member's_sign": {"agree": 3, "disagree": 0}, "on_each_pair's_order": {"agree": 3, "disagree": 0}, "mean_difference": -0.1, "mean_absolute_difference_as_percent_of_the_mean_size": 12.4, "mean_absolute_difference_in_changes_between_members_as_percent_of_their_mean_size": 12.5}, "LDA against r²SCAN+rVV10": {"on_each_member's_sign": {"agree": 3, "disagree": 0}, "on_each_pair's_order": {"agree": 3, "disagree": 0}, "mean_difference": -0.12, "mean_absolute_difference_as_percent_of_the_mean_size": 15.8, "mean_absolute_difference_in_changes_between_members_as_percent_of_their_mean_size": 16.7}, "RPBE against r²SCAN+rVV10": {"on_each_member's_sign": {"agree": 3, "disagree": 0}, "on_each_pair's_order": {"agree": 3, "disagree": 0}, "mean_difference": -0.0667, "mean_absolute_difference_as_percent_of_the_mean_size": 8.3, "mean_absolute_difference_in_changes_between_members_as_percent_of_their_mean_size": 4.2}, "TASK against r²SCAN+rVV10": {"on_each_member's_sign": {"agree": 2, "disagree": 0, "too_close_to_tell": 1}, "on_each_pair's_order": {"agree": 3, "disagree": 0}, "mean_difference": 0.133, "mean_absolute_difference_as_percent_of_the_mean_size": 26.6, "mean_absolute_difference_in_changes_between_members_as_percent_of_their_mean_size": 31.0}}}, {"quantity": "the electron barrier at the top electrode, with the polarisation pointing away from it, with HSE06's band edges, in eV", "methods_and_checks": ["Each is a shorted, periodic stack at 0 K, relaxed in r²SCAN+rVV10 in VASP from one domain, with interfaces that the learned potential PET-MAD proposed. The other methods are single points on that structure. The electrodes are strained onto the film, by amounts and in cells that can differ between members. An alloy is one ordered arrangement. A stack with an electrode of pure Fe, Co or Ni has collinear spin, and any other has no spin, even if it's magnetic. A barrier is the distance from the Fermi level to the film's band edge, extrapolated to its outermost cations along the straight line of the electrostatic potential at its middle's atoms, whose slope is the field. In a polar (001) fluorite that line is fitted with a tail from each face, which falls to 31% a plane, so its field is the one that the middle would have without the faces' distortions. The values with HSE06's edges are r²SCAN+rVV10's, moved by HSE06's shift of the edge in the film's bulk, so for one bulk their changes are r²SCAN+rVV10's own. These ideal interfaces miss our marks against measured ones, which are rough, oxidised and full of defects. Our 52 barriers with HSE06's edges are a mean of 0.6 eV (28%) off, counting three that we couldn't calculate as wholly wrong, and their changes between electrodes 0.47 eV (94%), with 71% of signs right. In GaN the Fermi level always came out too near the valence band, by up to 1.2 eV. In our own tests, HSE06 in the whole stack differed from its edges alone by a mean of 0.15 eV, and by up to 0.7 (25%). An electrode twice as thick moved two stacks' barriers by up to 0.07 eV (3%), and Quantum ESPRESSO matched VASP's PBEsol barriers to a mean of 0.01 eV (under 1%). Faces of nearly the same energy can have very different barriers, and the search can miss a lower one. Between HfO₂, Hf₀.₅Zr₀.₅O₂ and ZrO₂ on one electrode, beyond the usual shift between those films, 30% of the barriers differed by over 0.25 eV (14% of their mean), and the worst by 2.5 eV, which can reverse the change on switching. So such a difference may come from the face that was found, and not from the film or electrode."], "members": [{"member": "HfO₂", "note": "Its cell has 79 Å², with an electrode strained by up to 6%.", "HSE06's edges on r²SCAN+rVV10's line-up": 1.54}, {"member": "Hf₀.₅Zr₀.₅O₂", "note": "Its cell has 79 Å², with an electrode strained by up to 5%. The film is reconstructed at the face that the polarisation points towards, which can move a barrier by several tenths of an eV.", "HSE06's edges on r²SCAN+rVV10's line-up": 1.36}, {"member": "ZrO₂", "note": "Its cell has 80 Å², with an electrode strained by up to 5%. The film is reconstructed at both faces, which can move a barrier by several tenths of an eV. It has doubts on carriers that may spill into the film in r²SCAN+rVV10 and a barrier that electrons in the film probably pin.", "HSE06's edges on r²SCAN+rVV10's line-up": 1.33}]}, {"quantity": "the electron barrier at the top electrode, with the polarisation pointing away from it, in eV", "methods_and_checks": ["Each is a shorted, periodic stack at 0 K, relaxed in r²SCAN+rVV10 in VASP from one domain, with interfaces that the learned potential PET-MAD proposed. The other methods are single points on that structure. The electrodes are strained onto the film, by amounts and in cells that can differ between members. An alloy is one ordered arrangement. A stack with an electrode of pure Fe, Co or Ni has collinear spin, and any other has no spin, even if it's magnetic. A barrier is the distance from the Fermi level to the film's band edge, extrapolated to its outermost cations along the straight line of the electrostatic potential at its middle's atoms, whose slope is the field. In a polar (001) fluorite that line is fitted with a tail from each face, which falls to 31% a plane, so its field is the one that the middle would have without the faces' distortions. These ideal interfaces miss our marks against measured ones, which are rough, oxidised and full of defects. Our 52 barriers with HSE06's edges are a mean of 0.6 eV (28%) off, counting three that we couldn't calculate as wholly wrong, and their changes between electrodes 0.47 eV (94%), with 71% of signs right. In GaN the Fermi level always came out too near the valence band, by up to 1.2 eV. In our own tests, HSE06 in the whole stack differed from its edges alone by a mean of 0.15 eV, and by up to 0.7 (25%). An electrode twice as thick moved two stacks' barriers by up to 0.07 eV (3%), and Quantum ESPRESSO matched VASP's PBEsol barriers to a mean of 0.01 eV (under 1%). Faces of nearly the same energy can have very different barriers, and the search can miss a lower one. Between HfO₂, Hf₀.₅Zr₀.₅O₂ and ZrO₂ on one electrode, beyond the usual shift between those films, 30% of the barriers differed by over 0.25 eV (14% of their mean), and the worst by 2.5 eV, which can reverse the change on switching. So such a difference may come from the face that was found, and not from the film or electrode."], "members": [{"member": "HfO₂", "note": "Its cell has 79 Å², with an electrode strained by up to 6%.", "r²SCAN+rVV10": 1.12, "PBEsol": 0.92, "LDA": 0.85, "RPBE": 1.02, "TASK": 1.5}, {"member": "Hf₀.₅Zr₀.₅O₂", "note": "Its cell has 79 Å², with an electrode strained by up to 5%. The film is reconstructed at the face that the polarisation points towards, which can move a barrier by several tenths of an eV.", "r²SCAN+rVV10": 0.94, "PBEsol": 0.8, "LDA": 0.76, "RPBE": 0.83, "TASK": 1.12}, {"member": "ZrO₂", "note": "Its cell has 80 Å², with an electrode strained by up to 5%. The film is reconstructed at both faces, which can move a barrier by several tenths of an eV. It has doubts on carriers that may spill into the film in r²SCAN+rVV10 and a barrier that electrons in the film probably pin.", "r²SCAN+rVV10": 0.92, "PBEsol": 0.78, "LDA": 0.76, "RPBE": 0.8, "TASK": 1.07}], "agreement": {"margin": 0.05, "all methods": {"on_each_member's_sign": {"agree": 3, "disagree": 0}, "on_each_pair's_order": {"agree": 2, "disagree": 0, "too_close_to_tell": 1}}, "PBEsol against r²SCAN+rVV10": {"on_each_member's_sign": {"agree": 3, "disagree": 0}, "on_each_pair's_order": {"agree": 2, "disagree": 0, "too_close_to_tell": 1}, "mean_difference": -0.16, "mean_absolute_difference_as_percent_of_the_mean_size": 16.1, "mean_absolute_difference_in_changes_between_members_as_percent_of_their_mean_size": 30.0}, "LDA against r²SCAN+rVV10": {"on_each_member's_sign": {"agree": 3, "disagree": 0}, "on_each_pair's_order": {"agree": 2, "disagree": 0, "too_close_to_tell": 1}, "mean_difference": -0.203, "mean_absolute_difference_as_percent_of_the_mean_size": 20.5, "mean_absolute_difference_in_changes_between_members_as_percent_of_their_mean_size": 55.0}, "RPBE against r²SCAN+rVV10": {"on_each_member's_sign": {"agree": 3, "disagree": 0}, "on_each_pair's_order": {"agree": 2, "disagree": 0, "too_close_to_tell": 1}, "mean_difference": -0.11, "mean_absolute_difference_as_percent_of_the_mean_size": 11.1, "mean_absolute_difference_in_changes_between_members_as_percent_of_their_mean_size": 10.0}, "TASK against r²SCAN+rVV10": {"on_each_member's_sign": {"agree": 3, "disagree": 0}, "on_each_pair's_order": {"agree": 2, "disagree": 0, "too_close_to_tell": 1}, "mean_difference": 0.237, "mean_absolute_difference_as_percent_of_the_mean_size": 23.8, "mean_absolute_difference_in_changes_between_members_as_percent_of_their_mean_size": 115.0}}}, {"quantity": "the upward polarisation in the film's middle, as a share of the bulk's at the same strain, after relaxing from the upward state", "methods_and_checks": ["Each is a shorted, periodic stack at 0 K, relaxed in r²SCAN+rVV10 in VASP from one domain, with interfaces that the learned potential PET-MAD proposed. The other methods are single points on that structure. The electrodes are strained onto the film, by amounts and in cells that can differ between members. An alloy is one ordered arrangement. A stack with an electrode of pure Fe, Co or Ni has collinear spin, and any other has no spin, even if it's magnetic. The barriers' changes on switching also miss our mark. Eight are a mean of 0.7 eV (130%) from measured ones, which is worse than guessing no change. SrRuO₃'s screening length on BaTiO₃ is 2.1 and 3.4 times two measured ones. An electrode twice as thick moved two stacks' changes by 0.05 eV (14 and 10%). Faces of nearly the same energy can have very different barriers, and the search can miss a lower one. Between HfO₂, Hf₀.₅Zr₀.₅O₂ and ZrO₂ on one electrode, beyond the usual shift between those films, 30% of the barriers differed by over 0.25 eV (14% of their mean), and the worst by 2.5 eV, which can reverse the change on switching. So such a difference may come from the face that was found, and not from the film or electrode."], "members": [{"member": "HfO₂", "note": "Its cell has 79 Å², with an electrode strained by up to 6%.", "r²SCAN+rVV10": 1.1}, {"member": "Hf₀.₅Zr₀.₅O₂", "note": "Its cell has 79 Å², with an electrode strained by up to 5%. The film is reconstructed at the face that the polarisation points towards, which can move a barrier by several tenths of an eV.", "r²SCAN+rVV10": 0.91}, {"member": "ZrO₂", "note": "Its cell has 80 Å², with an electrode strained by up to 5%. The film is reconstructed at both faces, which can move a barrier by several tenths of an eV. It has doubts on carriers that may spill into the film in r²SCAN+rVV10 and a barrier that electrons in the film probably pin.", "r²SCAN+rVV10": 0.8}]}, {"quantity": "the top electrode's electron barrier with the polarisation pointing away from it, less that with it pointing towards it, in eV", "methods_and_checks": ["Each is a shorted, periodic stack at 0 K, relaxed in r²SCAN+rVV10 in VASP from one domain, with interfaces that the learned potential PET-MAD proposed. The other methods are single points on that structure. The electrodes are strained onto the film, by amounts and in cells that can differ between members. An alloy is one ordered arrangement. A stack with an electrode of pure Fe, Co or Ni has collinear spin, and any other has no spin, even if it's magnetic. A barrier is the distance from the Fermi level to the film's band edge, extrapolated to its outermost cations along the straight line of the electrostatic potential at its middle's atoms, whose slope is the field. In a polar (001) fluorite that line is fitted with a tail from each face, which falls to 31% a plane, so its field is the one that the middle would have without the faces' distortions. A cubic electrode on a perovskite starts from one registry in both polarities, and otherwise each polarity has its own lowest interfaces. A change in their bonding can outweigh the imperfect screening, and reverse the sign. The barriers' changes on switching also miss our mark. Eight are a mean of 0.7 eV (130%) from measured ones, which is worse than guessing no change. SrRuO₃'s screening length on BaTiO₃ is 2.1 and 3.4 times two measured ones. An electrode twice as thick moved two stacks' changes by 0.05 eV (14 and 10%). Faces of nearly the same energy can have very different barriers, and the search can miss a lower one. Between HfO₂, Hf₀.₅Zr₀.₅O₂ and ZrO₂ on one electrode, beyond the usual shift between those films, 30% of the barriers differed by over 0.25 eV (14% of their mean), and the worst by 2.5 eV, which can reverse the change on switching. So such a difference may come from the face that was found, and not from the film or electrode."], "members": [{"member": "HfO₂", "note": "Its cell has 79 Å², with an electrode strained by up to 6%.", "r²SCAN+rVV10": -0.73, "PBEsol": -0.71, "LDA": -0.71, "RPBE": -0.71, "TASK": -0.74}, {"member": "Hf₀.₅Zr₀.₅O₂", "note": "Its cell has 79 Å², with an electrode strained by up to 5%. The film is reconstructed at the face that the polarisation points towards, which can move a barrier by several tenths of an eV.", "r²SCAN+rVV10": 0.53, "PBEsol": 0.48, "LDA": 0.45, "RPBE": 0.49, "TASK": 0.58}, {"member": "ZrO₂", "note": "Its cell has 80 Å², with an electrode strained by up to 5%. The film is reconstructed at both faces, which can move a barrier by several tenths of an eV. It has doubts on carriers that may spill into the film in r²SCAN+rVV10 and a barrier that electrons in the film probably pin.", "r²SCAN+rVV10": 0.76, "PBEsol": 0.62, "LDA": 0.59, "RPBE": 0.67, "TASK": 1.03}], "agreement": {"margin": 0.05, "all methods": {"on_each_member's_sign": {"agree": 3, "disagree": 0}, "on_each_pair's_order": {"agree": 3, "disagree": 0}}, "PBEsol against r²SCAN+rVV10": {"on_each_member's_sign": {"agree": 3, "disagree": 0}, "on_each_pair's_order": {"agree": 3, "disagree": 0}, "mean_difference": -0.0567, "mean_absolute_difference_as_percent_of_the_mean_size": 10.4, "mean_absolute_difference_in_changes_between_members_as_percent_of_their_mean_size": 10.7}, "LDA against r²SCAN+rVV10": {"on_each_member's_sign": {"agree": 3, "disagree": 0}, "on_each_pair's_order": {"agree": 3, "disagree": 0}, "mean_difference": -0.0767, "mean_absolute_difference_as_percent_of_the_mean_size": 13.4, "mean_absolute_difference_in_changes_between_members_as_percent_of_their_mean_size": 12.8}, "RPBE against r²SCAN+rVV10": {"on_each_member's_sign": {"agree": 3, "disagree": 0}, "on_each_pair's_order": {"agree": 3, "disagree": 0}, "mean_difference": -0.0367, "mean_absolute_difference_as_percent_of_the_mean_size": 7.4, "mean_absolute_difference_in_changes_between_members_as_percent_of_their_mean_size": 7.4}, "TASK against r²SCAN+rVV10": {"on_each_member's_sign": {"agree": 3, "disagree": 0}, "on_each_pair's_order": {"agree": 3, "disagree": 0}, "mean_difference": 0.103, "mean_absolute_difference_as_percent_of_the_mean_size": 16.3, "mean_absolute_difference_in_changes_between_members_as_percent_of_their_mean_size": 18.8}}}, {"quantity": "the top electrode's effective screening length, in Å", "methods_and_checks": ["Each is a shorted, periodic stack at 0 K, relaxed in r²SCAN+rVV10 in VASP from one domain, with interfaces that the learned potential PET-MAD proposed. The other methods are single points on that structure. The electrodes are strained onto the film, by amounts and in cells that can differ between members. An alloy is one ordered arrangement. A stack with an electrode of pure Fe, Co or Ni has collinear spin, and any other has no spin, even if it's magnetic. A barrier is the distance from the Fermi level to the film's band edge, extrapolated to its outermost cations along the straight line of the electrostatic potential at its middle's atoms, whose slope is the field. In a polar (001) fluorite that line is fitted with a tail from each face, which falls to 31% a plane, so its field is the one that the middle would have without the faces' distortions. The effective screening length is ε₀ times the barrier's change on switching, over the displacement field's. A cubic electrode on a perovskite starts from one registry in both polarities, and otherwise each polarity has its own lowest interfaces. A change in their bonding can outweigh the imperfect screening, and reverse the sign. The barriers' changes on switching also miss our mark. Eight are a mean of 0.7 eV (130%) from measured ones, which is worse than guessing no change. SrRuO₃'s screening length on BaTiO₃ is 2.1 and 3.4 times two measured ones. An electrode twice as thick moved two stacks' changes by 0.05 eV (14 and 10%). Faces of nearly the same energy can have very different barriers, and the search can miss a lower one. Between HfO₂, Hf₀.₅Zr₀.₅O₂ and ZrO₂ on one electrode, beyond the usual shift between those films, 30% of the barriers differed by over 0.25 eV (14% of their mean), and the worst by 2.5 eV, which can reverse the change on switching. So such a difference may come from the face that was found, and not from the film or electrode."], "members": [{"member": "HfO₂", "note": "Its cell has 79 Å², with an electrode strained by up to 6%.", "r²SCAN+rVV10": -0.052}, {"member": "Hf₀.₅Zr₀.₅O₂", "note": "Its cell has 79 Å², with an electrode strained by up to 5%. The film is reconstructed at the face that the polarisation points towards, which can move a barrier by several tenths of an eV.", "r²SCAN+rVV10": 0.048}, {"member": "ZrO₂", "note": "Its cell has 80 Å², with an electrode strained by up to 5%. The film is reconstructed at both faces, which can move a barrier by several tenths of an eV. It has doubts on carriers that may spill into the film in r²SCAN+rVV10 and a barrier that electrons in the film probably pin.", "r²SCAN+rVV10": 0.081}]}, {"quantity": "the field along the polarisation, in MV/cm", "methods_and_checks": ["Each is a shorted, periodic stack at 0 K, relaxed in r²SCAN+rVV10 in VASP from one domain, with interfaces that the learned potential PET-MAD proposed. The other methods are single points on that structure. The electrodes are strained onto the film, by amounts and in cells that can differ between members. An alloy is one ordered arrangement. A stack with an electrode of pure Fe, Co or Ni has collinear spin, and any other has no spin, even if it's magnetic. A barrier is the distance from the Fermi level to the film's band edge, extrapolated to its outermost cations along the straight line of the electrostatic potential at its middle's atoms, whose slope is the field. In a polar (001) fluorite that line is fitted with a tail from each face, which falls to 31% a plane, so its field is the one that the middle would have without the faces' distortions. A cubic electrode on a perovskite starts from one registry in both polarities, and otherwise each polarity has its own lowest interfaces. A change in their bonding can outweigh the imperfect screening, and reverse the sign. The barriers' changes on switching also miss our mark. Eight are a mean of 0.7 eV (130%) from measured ones, which is worse than guessing no change. SrRuO₃'s screening length on BaTiO₃ is 2.1 and 3.4 times two measured ones. An electrode twice as thick moved two stacks' changes by 0.05 eV (14 and 10%). Faces of nearly the same energy can have very different barriers, and the search can miss a lower one. Between HfO₂, Hf₀.₅Zr₀.₅O₂ and ZrO₂ on one electrode, beyond the usual shift between those films, 30% of the barriers differed by over 0.25 eV (14% of their mean), and the worst by 2.5 eV, which can reverse the change on switching. So such a difference may come from the face that was found, and not from the film or electrode."], "members": [{"member": "HfO₂", "note": "Its cell has 79 Å², with an electrode strained by up to 6%.", "r²SCAN+rVV10": 4.14, "PBEsol": 4.07, "LDA": 4.08, "RPBE": 4.07, "TASK": 4.2}, {"member": "Hf₀.₅Zr₀.₅O₂", "note": "Its cell has 79 Å², with an electrode strained by up to 5%. The film is reconstructed at the face that the polarisation points towards, which can move a barrier by several tenths of an eV.", "r²SCAN+rVV10": -3.02, "PBEsol": -2.75, "LDA": -2.58, "RPBE": -2.8, "TASK": -3.33}, {"member": "ZrO₂", "note": "Its cell has 80 Å², with an electrode strained by up to 5%. The film is reconstructed at both faces, which can move a barrier by several tenths of an eV. It has doubts on carriers that may spill into the film in r²SCAN+rVV10 and a barrier that electrons in the film probably pin.", "r²SCAN+rVV10": -4.35, "PBEsol": -3.52, "LDA": -3.35, "RPBE": -3.82, "TASK": -5.88}], "agreement": {"margin": 0.3, "all methods": {"on_each_member's_sign": {"agree": 3, "disagree": 0}, "on_each_pair's_order": {"agree": 3, "disagree": 0}}, "PBEsol against r²SCAN+rVV10": {"on_each_member's_sign": {"agree": 3, "disagree": 0}, "on_each_pair's_order": {"agree": 3, "disagree": 0}, "mean_difference": 0.343, "mean_absolute_difference_as_percent_of_the_mean_size": 10.2, "mean_absolute_difference_in_changes_between_members_as_percent_of_their_mean_size": 10.6}, "LDA against r²SCAN+rVV10": {"on_each_member's_sign": {"agree": 3, "disagree": 0}, "on_each_pair's_order": {"agree": 3, "disagree": 0}, "mean_difference": 0.46, "mean_absolute_difference_as_percent_of_the_mean_size": 13.0, "mean_absolute_difference_in_changes_between_members_as_percent_of_their_mean_size": 12.5}, "RPBE against r²SCAN+rVV10": {"on_each_member's_sign": {"agree": 3, "disagree": 0}, "on_each_pair's_order": {"agree": 3, "disagree": 0}, "mean_difference": 0.227, "mean_absolute_difference_as_percent_of_the_mean_size": 7.1, "mean_absolute_difference_in_changes_between_members_as_percent_of_their_mean_size": 7.1}, "TASK against r²SCAN+rVV10": {"on_each_member's_sign": {"agree": 3, "disagree": 0}, "on_each_pair's_order": {"agree": 3, "disagree": 0}, "mean_difference": -0.593, "mean_absolute_difference_as_percent_of_the_mean_size": 16.5, "mean_absolute_difference_in_changes_between_members_as_percent_of_their_mean_size": 18.7}}}]}